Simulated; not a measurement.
{"formula": "BaSbO3", "space_group": "R-3", "property": "refractive index and optical absorption", "method": {"name": "r²SCAN by independent particles, moved to HSE06's gap, without excitons, local fields, phonons or spin–orbit coupling", "program": "dft", "known_error": "In our tests on 54 crystals with direct gaps over 1.2 eV, it missed the refractive index measured below the gap by 3% on average, while Abbe numbers were about a quarter too high, and absorption near the edge was often only half the measured."}, "notes": ["The onsets share the error of HSE06's gap. In our tests on 31 oxides and halides of Zn, Cd, Ga, In, Ge, Sn or Sb, HSE06's gap was nearly always narrower than the measured one, by 0.55 eV on average.", "Coordinates of k are in the reciprocal axes of the conventional cell."], "structure": {"cell": {"a": 6.007, "c": 14.652}, "sites": [["Ba", "6c", 0, 0, 0.2502], ["Sb", "3a", 0, 0, 0], ["Sb", "3b", 0, 0, 0.5], ["O", "18f", 0.0192, 0.4816, 0.2457]], "relaxed_in": "r²SCAN", "starting_structure": "a calculated one from the Open Quantum Materials Database"}, "values": {"refractive_index_at_long_wavelengths": 2.35, "electronic_permittivity": 5.53, "refractive_index_at_589_nm": 2.64, "refractive_index_at_589_nm_by_polarisation": {"across c": 2.64, "along c": 2.62}, "birefringence_at_long_wavelengths": 0.014, "birefringence_at_589_nm": 0.021, "abbe_number": null, "onset_of_direct_absorption_at_1_per_μm_eV": 2.73, "onset_above_band_gap_eV": 1.19, "onset_of_direct_absorption_at_10_per_μm_eV": 2.73, "direct_absorption_at_589_nm_per_μm": 0, "efficiency_of_an_ideal_solar_cell_0.5_μm_thick_by_direct_absorption_percent": 4.1}, "ground_state": {"method": "r²SCAN", "program": "dft", "energy_above_hull_meV_per_atom": 69, "magnetic_order": "none"}, "notes_on_the_results": {"notes": ["Every transition is moved up by 0.60 eV, which makes the least direct gap 2.73 eV, as in HSE06. The band gap in HSE06 is 1.54 eV, and without phonons nothing is absorbed between the two.", "The transition across r²SCAN's least direct gap, at the zone-boundary point k = (0.5, 0, 0.5), is allowed: its Kane energy 2|p|²/m is 3.34 eV, as a mean over polarisations (4.4 across c and 1.1 along c).", "Up to 10 eV, the mean ε₂, smoothed, has peaks of 9.7 at 3.0 eV, 5.5 at 5.1 eV, 4.6 at 8.5 eV and 5.8 at 9.5 eV.", "The mean index rises by 0.5035 from 656 to 486 nm, for an Abbe number of 3.3, which doesn't count, since the crystal absorbs at or near those wavelengths.", "Sunlight (AM1.5G) offers 27.8 mA/cm² above the band gap of 1.54 eV, of which a film 500 nm thick on a mirror, with no reflection at its front, absorbs 3.7 by direct transitions. With only the radiative loss of a perfect absorber with that gap, a film's efficiency would be 4.1%. With so indirect a gap a real film also absorbs with a phonon's help, as silicon does, and could be far more efficient.", "The remaining notes are on the crystal's structure and ground state.", "At its size, the gap in r²SCAN is typically 20 to 40% too narrow, by our tests, and can be under half the real one."]}, "run_times": {"this_property": ["HSE06 single point with band energies (10 atoms, 98 k-points, bands at 4 k-points): 22 s on 16 vCPUs (AMD EPYC).", "r²SCAN single point with independent-particle optics, 2 runs (10 atoms, 5×5×5 k-mesh): 10 s (1 k-point for the optics, 26 empty bands) and 5.4 min (43 empty bands) on 4 vCPUs (AMD EPYC).", "Together these used 28 vCPU-minutes."]}}